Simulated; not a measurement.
{"material": "amorphous Y₀.₈Zr₀.₂O₁.₆ on 4H-SiC", "family": "amorphous insulators on GaN and silicon carbide", "design": {"channel": "4H-SiC", "host": "Y", "guest": "Zr", "share": 0.2, "nitrogen": 0}, "what": "one periodic stack of partly crystallised Y₀.₈Zr₀.₂O₁.₆ and 4H-SiC(0001), with two interfaces", "formula": "Y28Zr7C120H24O68Si120", "method": "Quenched from the melt with the learned potential PET-MAD, and partly relaxed in r²SCAN with the channel's inner planes held. The barriers use this stack's line-up, HSE06 edges for the channel, and dielectric-dependent PBE0 edges for the vibrating glass. The channel is two mirrored halves, whose backs are capped with hydrogen and face each other across a gap.", "check_against_measurements": {"summary": "Barriers for holes were compared with 18 photoemission values from three groups, mostly of simple oxides on GaN. A change of insulator within one group's values was 0.63 eV off, against 1.03 eV for predicting no change, but among the metal oxides alone it was hardly better than predicting no change. Barriers for electrons failed the same check (1.6 eV off, no better than no change), and oxynitrides, the interface's own dipole and the other properties are unchecked.", "properties": {"barrier for holes": {"bar": "missed, with an error in a change of 0.63 eV, where 0.5 was allowed and predicting no change gives 1.03", "least_change_taken_as_resolved": "0.65 eV"}}, "failed": {"barrier for electrons": "an error in a change of 1.63 eV, against a bar of 0.50 and 1.60 for predicting no change"}}, "known_limit": "Against 12 measured cases on GaN and SiC, ten of this method's conduction edges were within about 0.8 eV, as often high as low. MgO's was about 3 eV too low, and that of an oxide of Al and Ti 1.5 eV too high. So a change in the barrier for electrons between insulators was no better than predicting none.", "caveats": ["By our own rule, a cell is partly crystallised if its cations' strongest Bragg peak is over half a perfect crystal's. Glassy ones have 0.15 to 0.4 of it, and some lie between.", "The hybrid's gaps of these glasses can miss those of real films by about 2 eV either way. Silica's is 9.9 eV against a measured 8.9 (Afanas'ev and Stesmans, 2000), and MgO's barriers on GaN are 2.3 eV for holes and 0.1 for electrons, against a measured 1.2 and 2.8 (Supardan and colleagues, 2019)."], "caution": "Some of these results are doubtful; see the notes after them.", "quench_ps": 13.8, "partly_crystallised": true, "strongest_bragg_peak_of_the_cations": 0.635, "barriers_ev": {"electrons": -0.345, "holes": 2.813}, "r2scan_gap_at_one_k_point_ev": 1.99, "largest_force_left_ev_angstrom": 0.068, "structure_from_learned_potential": {"lattice_angstrom": [[9.228, 5.328, 0.0], [-9.228, 5.328, 0.0], [0.0, 0.0, 44.705]], "sites_fractional": [["Si", 0.9997, 0.5058, 0.6135], ["Si", 0.1685, 0.8391, 0.6139], ["Si", 0.9973, 0.0009, 0.6123], ["Si", 0.1713, 0.3317, 0.6139], ["Si", 0.3284, 0.6647, 0.6136], ["Si", 0.3399, 0.1688, 0.6138], ["Si", 0.5033, 0.499, 0.6131], ["Si", 0.6565, 0.8291, 0.6131], ["Si", 0.4993, 0.9972, 0.614], ["Si", 0.6675, 0.3291, 0.6138], ["Si", 0.8316, 0.6721, 0.6138], ["Si", 0.8346, 0.1672, 0.6142], ["C", 0.1649, 0.6694, 0.5992], ["C", 0.3355, 0.002, 0.5994], ["C", 0.1692, 0.1659, 0.5994], ["C", 0.335, 0.499, 0.5996], ["C", 0.4942, 0.8306, 0.5986], ["C", 0.5036, 0.3336, 0.5991], ["C", 0.6653, 0.6671, 0.5989], ["C", 0.8287, 0.9985, 0.5995], ["C", 0.6683, 0.1652, 0.5993], ["C", 0.8312, 0.5017, 0.6003], ["C", 0.9994, 0.8349, 0.599], ["C", 0.0029, 0.3361, 0.6007], ["Si", 0.1664, 0.6674, 0.557], ["Si", 0.3336, 0.0003, 0.5571], ["Si", 0.1674, 0.1666, 0.557], ["Si", 0.3336, 0.4998, 0.5571], ["Si", 0.4988, 0.8329, 0.5568], ["Si", 0.5006, 0.3332, 0.5568], ["Si", 0.6664, 0.6667, 0.5568], ["Si", 0.832, 0.9997, 0.557], ["Si", 0.6669, 0.1663, 0.5571], ["Si", 0.8328, 0.5004, 0.5573], ["Si", 0.9999, 0.8334, 0.5569], ["Si", 0.0006, 0.334, 0.5574], ["C", 0.1667, 0.5, 0.5427], ["C", 0.3333, 0.8333, 0.5427], ["C", 0.1667, 1.0, 0.5427], ["C", 0.3333, 0.3333, 0.5427], ["C", 0.5, 0.6667, 0.5427], ["C", 0.5, 0.1667, 0.5427], ["C", 0.6667, 0.5, 0.5427], ["C", 0.8333, 0.8333, 0.5427], ["C", 0.6667, 1.0, 0.5427], ["C", 0.8333, 0.3333, 0.5427], ["C", 0.0, 0.6667, 0.5427], ["C", 0.0, 0.1667, 0.5427], ["Si", 0.1667, 0.5, 0.5004], ["Si", 0.3333, 0.8333, 0.5004], ["Si", 0.1667, 1.0, 0.5004], ["Si", 0.3333, 0.3333, 0.5004], ["Si", 0.5, 0.6667, 0.5004], ["Si", 0.5, 0.1667, 0.5004], ["Si", 0.6667, 0.5, 0.5004], ["Si", 0.8333, 0.8333, 0.5004], ["Si", 0.6667, 1.0, 0.5004], ["Si", 0.8333, 0.3333, 0.5004], ["Si", 0.0, 0.6667, 0.5004], ["Si", 0.0, 0.1667, 0.5004], ["C", 0.1667, 0.6667, 0.4862], ["C", 0.3333, 0.0, 0.4862], ["C", 0.1667, 0.1667, 0.4862], ["C", 0.3333, 0.5, 0.4862], ["C", 0.5, 0.8333, 0.4862], ["C", 0.5, 0.3333, 0.4862], ["C", 0.6667, 0.6667, 0.4862], ["C", 0.8333, 0.0, 0.4862], ["C", 0.6667, 0.1667, 0.4862], ["C", 0.8333, 0.5, 0.4862], ["C", 0.0, 0.8333, 0.4862], ["C", 0.0, 0.3333, 0.4862], ["Si", 0.1667, 0.6667, 0.444], ["Si", 0.3333, 0.0, 0.444], ["Si", 0.1667, 0.1667, 0.444], ["Si", 0.3333, 0.5, 0.444], ["Si", 0.5, 0.8333, 0.444], ["Si", 0.5, 0.3333, 0.444], ["Si", 0.6667, 0.6667, 0.444], ["Si", 0.8333, 0.0, 0.444], ["Si", 0.6667, 0.1667, 0.444], ["Si", 0.8333, 0.5, 0.444], ["Si", 0.0, 0.8333, 0.444], ["Si", 0.0, 0.3333, 0.444], ["C", 1.0, 0.5, 0.4301], ["C", 0.1667, 0.8333, 0.4301], ["C", 0.0, 0.0, 0.4301], ["C", 0.1667, 0.3333, 0.4301], ["C", 0.3333, 0.6667, 0.4301], ["C", 0.3333, 0.1667, 0.4301], ["C", 0.5, 0.5, 0.4301], ["C", 0.6667, 0.8333, 0.4301], ["C", 0.5, 1.0, 0.4301], ["C", 0.6667, 0.3333, 0.4301], ["C", 0.8333, 0.6667, 0.4301], ["C", 0.8333, 0.1667, 0.4301], ["Si", 1.0, 0.5, 0.3877], ["Si", 0.1667, 0.8333, 0.3877], ["Si", 0.0, 0.0, 0.3877], ["Si", 0.1667, 0.3333, 0.3877], ["Si", 0.3333, 0.6667, 0.3877], ["Si", 0.3333, 0.1667, 0.3877], ["Si", 0.5, 0.5, 0.3877], ["Si", 0.6667, 0.8333, 0.3877], ["Si", 0.5, 1.0, 0.3877], ["Si", 0.6667, 0.3333, 0.3877], ["Si", 0.8333, 0.6667, 0.3877], ["Si", 0.8333, 0.1667, 0.3877], ["C", 0.1667, 0.6667, 0.3736], ["C", 0.3333, 0.0, 0.3736], ["C", 0.1667, 0.1667, 0.3736], ["C", 0.3333, 0.5, 0.3736], ["C", 0.5, 0.8333, 0.3736], ["C", 0.5, 0.3333, 0.3736], ["C", 0.6667, 0.6667, 0.3736], ["C", 0.8333, 0.0, 0.3736], ["C", 0.6667, 0.1667, 0.3736], ["C", 0.8333, 0.5, 0.3736], ["C", 0.0, 0.8333, 0.3736], ["C", 0.0, 0.3333, 0.3736], ["H", 0.1667, 0.6667, 0.3497], ["H", 0.3333, 0.0, 0.3497], ["H", 0.1667, 0.1667, 0.3497], ["H", 0.3333, 0.5, 0.3497], ["H", 0.5, 0.8333, 0.3497], ["H", 0.5, 0.3333, 0.3497], ["H", 0.6667, 0.6667, 0.3497], ["H", 0.8333, 0.0, 0.3497], ["H", 0.6667, 0.1667, 0.3497], ["H", 0.8333, 0.5, 0.3497], ["H", 0.0, 0.8333, 0.3497], ["H", 0.0, 0.3333, 0.3497], ["Si", 0.9999, 0.4969, 0.0016], ["Si", 0.165, 0.8298, 0.9984], ["Si", 0.0017, 0.0004, 0.0003], ["Si", 0.171, 0.3323, 0.0], ["Si", 0.3315, 0.669, 0.9993], ["Si", 0.3365, 0.1674, 0.9994], ["Si", 0.5012, 0.5044, 0.0017], ["Si", 0.6637, 0.8319, 0.999], ["Si", 0.5065, 0.0044, 0.9984], ["Si", 0.6705, 0.3323, 0.0026], ["Si", 0.8322, 0.669, 0.0003], ["Si", 0.8366, 0.1685, 0.9992], ["C", 0.1656, 0.6662, 0.0142], ["C", 0.3352, 0.9991, 0.0122], ["C", 0.1697, 0.166, 0.014], ["C", 0.3331, 0.5019, 0.0141], ["C", 0.5, 0.8354, 0.0132], ["C", 0.5017, 0.3345, 0.014], ["C", 0.6674, 0.6694, 0.0147], ["C", 0.8329, 0.9994, 0.0129], ["C", 0.6702, 0.1659, 0.0147], ["C", 0.8345, 0.5023, 0.0146], ["C", 0.0013, 0.8338, 0.0138], ["C", 0.0029, 0.3312, 0.0143], ["Si", 0.1667, 0.667, 0.0563], ["Si", 0.3335, 0.9995, 0.0555], ["Si", 0.1673, 0.1664, 0.0563], ["Si", 0.3329, 0.5005, 0.0563], ["Si", 0.5, 0.8339, 0.0558], ["Si", 0.4999, 0.3333, 0.0565], ["Si", 0.667, 0.6676, 0.0566], ["Si", 0.8329, 0.9998, 0.0558], ["Si", 0.6672, 0.1658, 0.0566], ["Si", 0.8337, 0.5009, 0.0567], ["Si", 0.0005, 0.8334, 0.0561], ["Si", 0.0005, 0.3326, 0.0564], ["C", 0.1667, 0.5, 0.0703], ["C", 0.3333, 0.8333, 0.0703], ["C", 0.1667, 1.0, 0.0703], ["C", 0.3333, 0.3333, 0.0703], ["C", 0.5, 0.6667, 0.0703], ["C", 0.5, 0.1667, 0.0703], ["C", 0.6667, 0.5, 0.0703], ["C", 0.8333, 0.8333, 0.0703], ["C", 0.6667, 1.0, 0.0703], ["C", 0.8333, 0.3333, 0.0703], ["C", 0.0, 0.6667, 0.0703], ["C", 0.0, 0.1667, 0.0703], ["Si", 0.1667, 0.5, 0.1126], ["Si", 0.3333, 0.8333, 0.1126], ["Si", 0.1667, 1.0, 0.1126], ["Si", 0.3333, 0.3333, 0.1126], ["Si", 0.5, 0.6667, 0.1126], ["Si", 0.5, 0.1667, 0.1126], ["Si", 0.6667, 0.5, 0.1126], ["Si", 0.8333, 0.8333, 0.1126], ["Si", 0.6667, 1.0, 0.1126], ["Si", 0.8333, 0.3333, 0.1126], ["Si", 0.0, 0.6667, 0.1126], ["Si", 0.0, 0.1667, 0.1126], ["C", 0.1667, 0.6667, 0.1268], ["C", 0.3333, 0.0, 0.1268], ["C", 0.1667, 0.1667, 0.1268], ["C", 0.3333, 0.5, 0.1268], ["C", 0.5, 0.8333, 0.1268], ["C", 0.5, 0.3333, 0.1268], ["C", 0.6667, 0.6667, 0.1268], ["C", 0.8333, 0.0, 0.1268], ["C", 0.6667, 0.1667, 0.1268], ["C", 0.8333, 0.5, 0.1268], ["C", 0.0, 0.8333, 0.1268], ["C", 0.0, 0.3333, 0.1268], ["Si", 0.1667, 0.6667, 0.169], ["Si", 0.3333, 0.0, 0.169], ["Si", 0.1667, 0.1667, 0.169], ["Si", 0.3333, 0.5, 0.169], ["Si", 0.5, 0.8333, 0.169], ["Si", 0.5, 0.3333, 0.169], ["Si", 0.6667, 0.6667, 0.169], ["Si", 0.8333, 0.0, 0.169], ["Si", 0.6667, 0.1667, 0.169], ["Si", 0.8333, 0.5, 0.169], ["Si", 0.0, 0.8333, 0.169], ["Si", 0.0, 0.3333, 0.169], ["C", 1.0, 0.5, 0.1829], ["C", 0.1667, 0.8333, 0.1829], ["C", 0.0, 0.0, 0.1829], ["C", 0.1667, 0.3333, 0.1829], ["C", 0.3333, 0.6667, 0.1829], ["C", 0.3333, 0.1667, 0.1829], ["C", 0.5, 0.5, 0.1829], ["C", 0.6667, 0.8333, 0.1829], ["C", 0.5, 1.0, 0.1829], ["C", 0.6667, 0.3333, 0.1829], ["C", 0.8333, 0.6667, 0.1829], ["C", 0.8333, 0.1667, 0.1829], ["Si", 1.0, 0.5, 0.2253], ["Si", 0.1667, 0.8333, 0.2253], ["Si", 0.0, 0.0, 0.2253], ["Si", 0.1667, 0.3333, 0.2253], ["Si", 0.3333, 0.6667, 0.2253], ["Si", 0.3333, 0.1667, 0.2253], ["Si", 0.5, 0.5, 0.2253], ["Si", 0.6667, 0.8333, 0.2253], ["Si", 0.5, 1.0, 0.2253], ["Si", 0.6667, 0.3333, 0.2253], ["Si", 0.8333, 0.6667, 0.2253], ["Si", 0.8333, 0.1667, 0.2253], ["C", 0.1667, 0.6667, 0.2394], ["C", 0.3333, 0.0, 0.2394], ["C", 0.1667, 0.1667, 0.2394], ["C", 0.3333, 0.5, 0.2394], ["C", 0.5, 0.8333, 0.2394], ["C", 0.5, 0.3333, 0.2394], ["C", 0.6667, 0.6667, 0.2394], ["C", 0.8333, 0.0, 0.2394], ["C", 0.6667, 0.1667, 0.2394], ["C", 0.8333, 0.5, 0.2394], ["C", 0.0, 0.8333, 0.2394], ["C", 0.0, 0.3333, 0.2394], ["H", 0.1667, 0.6667, 0.2633], ["H", 0.3333, 0.0, 0.2633], ["H", 0.1667, 0.1667, 0.2633], ["H", 0.3333, 0.5, 0.2633], ["H", 0.5, 0.8333, 0.2633], ["H", 0.5, 0.3333, 0.2633], ["H", 0.6667, 0.6667, 0.2633], ["H", 0.8333, 0.0, 0.2633], ["H", 0.6667, 0.1667, 0.2633], ["H", 0.8333, 0.5, 0.2633], ["H", 0.0, 0.8333, 0.2633], ["H", 0.0, 0.3333, 0.2633], ["Zr", 0.6422, 0.034, 0.8041], ["O", 0.2025, 0.517, 0.71], ["O", 0.5312, 0.1217, 0.9033], ["Y", 0.0709, 0.9177, 0.8684], ["Y", 0.0024, 0.6972, 0.6778], ["Y", 0.1705, 0.1263, 0.6788], ["Zr", 0.9528, 0.1675, 0.868], ["O", 0.1661, 0.8492, 0.6502], ["O", 0.654, 0.8202, 0.9621], ["O", 0.0619, 0.3563, 0.7644], ["O", 0.4715, 0.9343, 0.8345], ["O", 0.7094, 0.4765, 0.7057], ["O", 0.8381, 0.0736, 0.7818], ["O", 0.301, 0.1391, 0.8504], ["O", 0.0692, 0.2056, 0.7141], ["O", 0.4692, 0.4648, 0.9043], ["Y", 0.8024, 0.8605, 0.6801], ["Y", 0.71, 0.5857, 0.8782], ["O", 0.9911, 0.4831, 0.9654], ["O", 0.3309, 0.6768, 0.963], ["O", 0.7222, 0.2316, 0.8207], ["Y", 0.3444, 0.91, 0.9274], ["O", 0.83, 0.677, 0.9637], ["Y", 0.6273, 0.8173, 0.7479], ["O", 0.4216, 0.1004, 0.7962], ["Y", 0.5238, 0.1789, 0.8522], ["Zr", 0.541, 0.3551, 0.6812], ["O", 0.8548, 0.2933, 0.7125], ["Y", 0.4249, 0.5963, 0.6814], ["O", 0.9953, 0.5165, 0.6508], ["Y", 0.267, 0.3727, 0.7423], ["O", 0.3308, 0.3802, 0.7944], ["O", 0.8215, 0.7658, 0.8428], ["O", 0.0181, 0.9093, 0.7012], ["Y", 0.3972, 0.6026, 0.8017], ["O", 0.003, 0.6745, 0.728], ["Y", 0.7887, 0.5643, 0.748], ["O", 0.3564, 0.1834, 0.6507], ["O", 0.823, 0.7882, 0.7656], ["Y", 0.1441, 0.6022, 0.7498], ["O", 0.6248, 0.7011, 0.7094], ["O", 0.5627, 0.3957, 0.8526], ["Y", 0.3472, 0.3696, 0.8638], ["O", 0.2023, 0.6244, 0.8035], ["Zr", 0.9019, 0.1771, 0.7382], ["Y", 0.9532, 0.3767, 0.8048], ["Y", 0.6593, 0.1207, 0.6819], ["O", 0.1751, 0.32, 0.6511], ["O", 0.7516, 0.998, 0.7139], ["Y", 0.4689, 0.6531, 0.9309], ["O", 0.6342, 0.8119, 0.6494], ["O", 0.6734, 0.3223, 0.9662], ["O", 0.5068, 0.9957, 0.6499], ["O", 0.0457, 0.3726, 0.8487], ["Y", 0.53, 0.3656, 0.9383], ["O", 0.5016, 0.1651, 0.7104], ["O", 0.7667, 0.0154, 0.8443], ["O", 0.3458, 0.1777, 0.9623], ["O", 0.8425, 0.1759, 0.6514], ["Zr", 0.8608, 0.9002, 0.8101], ["O", 0.2146, 0.9917, 0.9076], ["Zr", 0.4178, 0.0672, 0.7506], ["O", 0.3762, 0.3671, 0.7023], ["Y", 0.2496, 0.8496, 0.8102], ["Y", 0.1643, 0.1372, 0.9303], ["O", 0.6625, 0.3139, 0.6509], ["O", 0.158, 0.8164, 0.9617], ["O", 0.5665, 0.0003, 0.7608], ["Y", 0.5683, 0.8224, 0.8629], ["O", 0.9149, 0.741, 0.9009], ["O", 0.16, 0.2977, 0.8964], ["O", 0.0727, 0.9138, 0.7995], ["Y", 0.2392, 0.1532, 0.8036], ["Y", 0.0357, 0.371, 0.6773], ["O", 0.5136, 0.4936, 0.6503], ["O", 0.913, 0.5133, 0.7775], ["O", 0.3968, 0.6294, 0.754], ["O", 0.8395, 0.1798, 0.9621], ["O", 0.7381, 0.4254, 0.9136], ["Zr", 0.7003, 0.2066, 0.931], ["O", 0.4012, 0.7762, 0.898], ["O", 0.6557, 0.7497, 0.8991], ["O", 0.8327, 0.6901, 0.6508], ["Y", 0.1939, 0.6067, 0.866], ["O", 0.0029, 0.0032, 0.9635], ["O", 0.1009, 0.5626, 0.9088], ["Y", 0.8335, 0.8538, 0.9315], ["O", 0.9659, 0.0247, 0.8981], ["O", 0.2555, 0.8609, 0.7563], ["Y", 0.0603, 0.8934, 0.7475], ["O", 0.1518, 0.7761, 0.853], ["O", 0.0336, 0.0853, 0.8346], ["Y", 0.9626, 0.6229, 0.9334], ["O", 0.9902, 0.0079, 0.6488], ["O", 0.8545, 0.2228, 0.9026], ["O", 0.6194, 0.8114, 0.8033], ["O", 0.3957, 0.5936, 0.8515], ["O", 0.5032, 0.5134, 0.9652], ["O", 0.5246, 0.0227, 0.9612], ["Y", 0.0488, 0.3667, 0.9319], ["O", 0.3138, 0.6493, 0.6495], ["O", 0.1766, 0.3232, 0.9633], ["O", 0.2524, 0.1259, 0.7517]]}, "structure_after_r2scan": {"lattice_angstrom": [[9.228, 5.328, 0.0], [-9.228, 5.328, 0.0], [0.0, 0.0, 44.705]], "sites_fractional": [["Si", 0.0006, 0.5046, 0.6131], ["Si", 0.1689, 0.8397, 0.613], ["Si", 0.9949, 0.9998, 0.6121], ["Si", 0.1699, 0.3323, 0.6137], ["Si", 0.3316, 0.6671, 0.6135], ["Si", 0.3375, 0.1676, 0.6131], ["Si", 0.503, 0.4983, 0.6137], ["Si", 0.6609, 0.8355, 0.6125], ["Si", 0.4967, 0.9972, 0.6125], ["Si", 0.6662, 0.3293, 0.6139], ["Si", 0.8328, 0.6698, 0.6138], ["Si", 0.8322, 0.1665, 0.6131], ["C", 0.1661, 0.6695, 0.5992], ["C", 0.334, 0.0022, 0.5984], ["C", 0.1673, 0.1657, 0.5996], ["C", 0.3352, 0.4994, 0.6], ["C", 0.4958, 0.8317, 0.5981], ["C", 0.5026, 0.3336, 0.5991], ["C", 0.6661, 0.6681, 0.5999], ["C", 0.8304, 0.0008, 0.5984], ["C", 0.6665, 0.1658, 0.599], ["C", 0.8314, 0.5004, 0.6003], ["C", 0.9986, 0.8342, 0.599], ["C", 0.002, 0.3355, 0.6004], ["Si", 0.1667, 0.6674, 0.557], ["Si", 0.3333, 0.0003, 0.5566], ["Si", 0.167, 0.1664, 0.557], ["Si", 0.3339, 0.4998, 0.5572], ["Si", 0.4989, 0.8328, 0.5565], ["Si", 0.5006, 0.3332, 0.5569], ["Si", 0.6665, 0.6668, 0.5571], ["Si", 0.8324, 0.0001, 0.5566], ["Si", 0.6666, 0.1664, 0.5569], ["Si", 0.8327, 0.5, 0.5572], ["Si", 0.9995, 0.8332, 0.5568], ["Si", 0.0005, 0.3338, 0.5572], ["C", 0.1667, 0.5, 0.5427], ["C", 0.3333, 0.8333, 0.5427], ["C", 0.1667, 1.0, 0.5427], ["C", 0.3333, 0.3333, 0.5427], ["C", 0.5, 0.6667, 0.5427], ["C", 0.5, 0.1667, 0.5427], ["C", 0.6667, 0.5, 0.5427], ["C", 0.8333, 0.8333, 0.5427], ["C", 0.6667, 1.0, 0.5427], ["C", 0.8333, 0.3333, 0.5427], ["C", 0.0, 0.6667, 0.5427], ["C", 0.0, 0.1667, 0.5427], ["Si", 0.1667, 0.5, 0.5004], ["Si", 0.3333, 0.8333, 0.5004], ["Si", 0.1667, 1.0, 0.5004], ["Si", 0.3333, 0.3333, 0.5004], ["Si", 0.5, 0.6667, 0.5004], ["Si", 0.5, 0.1667, 0.5004], ["Si", 0.6667, 0.5, 0.5004], ["Si", 0.8333, 0.8333, 0.5004], ["Si", 0.6667, 1.0, 0.5004], ["Si", 0.8333, 0.3333, 0.5004], ["Si", 0.0, 0.6667, 0.5004], ["Si", 0.0, 0.1667, 0.5004], ["C", 0.1667, 0.6667, 0.4862], ["C", 0.3333, 0.0, 0.4862], ["C", 0.1667, 0.1667, 0.4862], ["C", 0.3333, 0.5, 0.4862], ["C", 0.5, 0.8333, 0.4862], ["C", 0.5, 0.3333, 0.4862], ["C", 0.6667, 0.6667, 0.4862], ["C", 0.8333, 0.0, 0.4862], ["C", 0.6667, 0.1667, 0.4862], ["C", 0.8333, 0.5, 0.4862], ["C", 0.0, 0.8333, 0.4862], ["C", 0.0, 0.3333, 0.4862], ["Si", 0.1667, 0.6667, 0.444], ["Si", 0.3333, 0.0, 0.444], ["Si", 0.1667, 0.1667, 0.444], ["Si", 0.3333, 0.5, 0.444], ["Si", 0.5, 0.8333, 0.444], ["Si", 0.5, 0.3333, 0.444], ["Si", 0.6667, 0.6667, 0.444], ["Si", 0.8333, 0.0, 0.444], ["Si", 0.6667, 0.1667, 0.444], ["Si", 0.8333, 0.5, 0.444], ["Si", 0.0, 0.8333, 0.444], ["Si", 0.0, 0.3333, 0.444], ["C", 1.0, 0.5, 0.4301], ["C", 0.1667, 0.8333, 0.4301], ["C", 0.0, 0.0, 0.4301], ["C", 0.1667, 0.3333, 0.4301], ["C", 0.3333, 0.6667, 0.4301], ["C", 0.3333, 0.1667, 0.4301], ["C", 0.5, 0.5, 0.4301], ["C", 0.6667, 0.8333, 0.4301], ["C", 0.5, 1.0, 0.4301], ["C", 0.6667, 0.3333, 0.4301], ["C", 0.8333, 0.6667, 0.4301], ["C", 0.8333, 0.1667, 0.4301], ["Si", 1.0, 0.5, 0.3877], ["Si", 0.1667, 0.8333, 0.3877], ["Si", 0.0, 0.0, 0.3877], ["Si", 0.1667, 0.3333, 0.3877], ["Si", 0.3333, 0.6667, 0.3877], ["Si", 0.3333, 0.1667, 0.3877], ["Si", 0.5, 0.5, 0.3877], ["Si", 0.6667, 0.8333, 0.3877], ["Si", 0.5, 1.0, 0.3877], ["Si", 0.6667, 0.3333, 0.3877], ["Si", 0.8333, 0.6667, 0.3877], ["Si", 0.8333, 0.1667, 0.3877], ["C", 0.1667, 0.6667, 0.3736], ["C", 0.3333, 0.0, 0.3736], ["C", 0.1667, 0.1667, 0.3736], ["C", 0.3333, 0.5, 0.3736], ["C", 0.5, 0.8333, 0.3736], ["C", 0.5, 0.3333, 0.3736], ["C", 0.6667, 0.6667, 0.3736], ["C", 0.8333, 0.0, 0.3736], ["C", 0.6667, 0.1667, 0.3736], ["C", 0.8333, 0.5, 0.3736], ["C", 0.0, 0.8333, 0.3736], ["C", 0.0, 0.3333, 0.3736], ["H", 0.1667, 0.6667, 0.3497], ["H", 0.3333, 0.0, 0.3497], ["H", 0.1667, 0.1667, 0.3497], ["H", 0.3333, 0.5, 0.3497], ["H", 0.5, 0.8333, 0.3497], ["H", 0.5, 0.3333, 0.3497], ["H", 0.6667, 0.6667, 0.3497], ["H", 0.8333, 0.0, 0.3497], ["H", 0.6667, 0.1667, 0.3497], ["H", 0.8333, 0.5, 0.3497], ["H", 0.0, 0.8333, 0.3497], ["H", 0.0, 0.3333, 0.3497], ["Si", 0.9993, 0.4955, 0.0015], ["Si", 0.1628, 0.8278, 0.9985], ["Si", 0.9995, 0.9984, 0.0001], ["Si", 0.1697, 0.331, 0.9997], ["Si", 0.3305, 0.6688, 0.9991], ["Si", 0.3344, 0.1651, 0.9993], ["Si", 0.4998, 0.5036, 0.0018], ["Si", 0.6622, 0.8303, 0.9988], ["Si", 0.5048, 0.0027, 0.9984], ["Si", 0.6698, 0.3306, 0.0024], ["Si", 0.8304, 0.6662, 0.0003], ["Si", 0.8346, 0.1671, 0.999], ["C", 0.1647, 0.665, 0.0141], ["C", 0.3335, 0.9974, 0.0121], ["C", 0.1679, 0.1644, 0.0137], ["C", 0.3317, 0.5011, 0.0138], ["C", 0.4992, 0.8342, 0.0131], ["C", 0.5005, 0.3334, 0.0136], ["C", 0.6665, 0.668, 0.0146], ["C", 0.8315, 0.9983, 0.0126], ["C", 0.6686, 0.1645, 0.0147], ["C", 0.8338, 0.5004, 0.0144], ["C", 0.9994, 0.8321, 0.0136], ["C", 0.0018, 0.3299, 0.0141], ["Si", 0.1665, 0.6666, 0.0562], ["Si", 0.3332, 0.9991, 0.0555], ["Si", 0.1669, 0.1661, 0.0562], ["Si", 0.3325, 0.5004, 0.0562], ["Si", 0.4999, 0.8337, 0.0558], ["Si", 0.4997, 0.3331, 0.0564], ["Si", 0.6669, 0.6674, 0.0565], ["Si", 0.8325, 0.9996, 0.0557], ["Si", 0.667, 0.1655, 0.0566], ["Si", 0.8336, 0.5006, 0.0566], ["Si", 0.0, 0.833, 0.056], ["Si", 0.0004, 0.3323, 0.0563], ["C", 0.1667, 0.5, 0.0703], ["C", 0.3333, 0.8333, 0.0703], ["C", 0.1667, 1.0, 0.0703], ["C", 0.3333, 0.3333, 0.0703], ["C", 0.5, 0.6667, 0.0703], ["C", 0.5, 0.1667, 0.0703], ["C", 0.6667, 0.5, 0.0703], ["C", 0.8333, 0.8333, 0.0703], ["C", 0.6667, 1.0, 0.0703], ["C", 0.8333, 0.3333, 0.0703], ["C", 0.0, 0.6667, 0.0703], ["C", 0.0, 0.1667, 0.0703], ["Si", 0.1667, 0.5, 0.1126], ["Si", 0.3333, 0.8333, 0.1126], ["Si", 0.1667, 1.0, 0.1126], ["Si", 0.3333, 0.3333, 0.1126], ["Si", 0.5, 0.6667, 0.1126], ["Si", 0.5, 0.1667, 0.1126], ["Si", 0.6667, 0.5, 0.1126], ["Si", 0.8333, 0.8333, 0.1126], ["Si", 0.6667, 1.0, 0.1126], ["Si", 0.8333, 0.3333, 0.1126], ["Si", 0.0, 0.6667, 0.1126], ["Si", 0.0, 0.1667, 0.1126], ["C", 0.1667, 0.6667, 0.1268], ["C", 0.3333, 0.0, 0.1268], ["C", 0.1667, 0.1667, 0.1268], ["C", 0.3333, 0.5, 0.1268], ["C", 0.5, 0.8333, 0.1268], ["C", 0.5, 0.3333, 0.1268], ["C", 0.6667, 0.6667, 0.1268], ["C", 0.8333, 0.0, 0.1268], ["C", 0.6667, 0.1667, 0.1268], ["C", 0.8333, 0.5, 0.1268], ["C", 0.0, 0.8333, 0.1268], ["C", 0.0, 0.3333, 0.1268], ["Si", 0.1667, 0.6667, 0.169], ["Si", 0.3333, 0.0, 0.169], ["Si", 0.1667, 0.1667, 0.169], ["Si", 0.3333, 0.5, 0.169], ["Si", 0.5, 0.8333, 0.169], ["Si", 0.5, 0.3333, 0.169], ["Si", 0.6667, 0.6667, 0.169], ["Si", 0.8333, 0.0, 0.169], ["Si", 0.6667, 0.1667, 0.169], ["Si", 0.8333, 0.5, 0.169], ["Si", 0.0, 0.8333, 0.169], ["Si", 0.0, 0.3333, 0.169], ["C", 1.0, 0.5, 0.1829], ["C", 0.1667, 0.8333, 0.1829], ["C", 0.0, 0.0, 0.1829], ["C", 0.1667, 0.3333, 0.1829], ["C", 0.3333, 0.6667, 0.1829], ["C", 0.3333, 0.1667, 0.1829], ["C", 0.5, 0.5, 0.1829], ["C", 0.6667, 0.8333, 0.1829], ["C", 0.5, 1.0, 0.1829], ["C", 0.6667, 0.3333, 0.1829], ["C", 0.8333, 0.6667, 0.1829], ["C", 0.8333, 0.1667, 0.1829], ["Si", 1.0, 0.5, 0.2253], ["Si", 0.1667, 0.8333, 0.2253], ["Si", 0.0, 0.0, 0.2253], ["Si", 0.1667, 0.3333, 0.2253], ["Si", 0.3333, 0.6667, 0.2253], ["Si", 0.3333, 0.1667, 0.2253], ["Si", 0.5, 0.5, 0.2253], ["Si", 0.6667, 0.8333, 0.2253], ["Si", 0.5, 1.0, 0.2253], ["Si", 0.6667, 0.3333, 0.2253], ["Si", 0.8333, 0.6667, 0.2253], ["Si", 0.8333, 0.1667, 0.2253], ["C", 0.1667, 0.6667, 0.2394], ["C", 0.3333, 0.0, 0.2394], ["C", 0.1667, 0.1667, 0.2394], ["C", 0.3333, 0.5, 0.2394], ["C", 0.5, 0.8333, 0.2394], ["C", 0.5, 0.3333, 0.2394], ["C", 0.6667, 0.6667, 0.2394], ["C", 0.8333, 0.0, 0.2394], ["C", 0.6667, 0.1667, 0.2394], ["C", 0.8333, 0.5, 0.2394], ["C", 0.0, 0.8333, 0.2394], ["C", 0.0, 0.3333, 0.2394], ["H", 0.1667, 0.6667, 0.2633], ["H", 0.3333, 0.0, 0.2633], ["H", 0.1667, 0.1667, 0.2633], ["H", 0.3333, 0.5, 0.2633], ["H", 0.5, 0.8333, 0.2633], ["H", 0.5, 0.3333, 0.2633], ["H", 0.6667, 0.6667, 0.2633], ["H", 0.8333, 0.0, 0.2633], ["H", 0.6667, 0.1667, 0.2633], ["H", 0.8333, 0.5, 0.2633], ["H", 0.0, 0.8333, 0.2633], ["H", 0.0, 0.3333, 0.2633], ["Zr", 0.626, 0.0146, 0.8032], ["O", 0.1843, 0.5027, 0.7093], ["O", 0.5246, 0.1054, 0.9024], ["Y", 0.0623, 0.9031, 0.8689], ["Y", 0.019, 0.6973, 0.6772], ["Y", 0.1625, 0.1143, 0.6782], ["Zr", 0.9453, 0.1532, 0.8687], ["O", 0.1687, 0.8538, 0.6493], ["O", 0.6508, 0.8171, 0.9618], ["O", 0.0549, 0.3382, 0.7632], ["O", 0.4591, 0.9161, 0.8342], ["O", 0.6504, 0.4303, 0.7158], ["O", 0.8317, 0.0703, 0.7829], ["O", 0.2932, 0.1244, 0.8505], ["O", 0.0533, 0.1886, 0.7131], ["O", 0.4652, 0.4523, 0.904], ["Y", 0.7943, 0.8358, 0.6795], ["Y", 0.7003, 0.57, 0.8786], ["O", 0.9918, 0.4812, 0.9652], ["O", 0.3294, 0.6796, 0.9626], ["O", 0.706, 0.2138, 0.8192], ["Y", 0.3413, 0.8998, 0.9282], ["O", 0.8251, 0.6687, 0.9633], ["Y", 0.6124, 0.7934, 0.7464], ["O", 0.4091, 0.0806, 0.7955], ["Y", 0.5162, 0.1648, 0.8523], ["Zr", 0.5251, 0.3324, 0.6815], ["O", 0.8347, 0.2711, 0.7121], ["Y", 0.3946, 0.5636, 0.6813], ["O", 0.9992, 0.5127, 0.6504], ["Y", 0.2533, 0.3488, 0.7424], ["O", 0.3119, 0.3586, 0.7965], ["O", 0.8036, 0.7499, 0.8426], ["O", 0.0172, 0.8963, 0.7006], ["Y", 0.3886, 0.5849, 0.8017], ["O", 0.9852, 0.6537, 0.7278], ["Y", 0.782, 0.5445, 0.7513], ["O", 0.3494, 0.1775, 0.65], ["O", 0.8088, 0.7712, 0.7648], ["Y", 0.1299, 0.5806, 0.7502], ["O", 0.6002, 0.685, 0.7063], ["O", 0.5554, 0.3827, 0.8516], ["Y", 0.3404, 0.3564, 0.8635], ["O", 0.202, 0.615, 0.8026], ["Zr", 0.8877, 0.1594, 0.7376], ["Y", 0.9394, 0.3403, 0.8042], ["Y", 0.6462, 0.0874, 0.6808], ["O", 0.1728, 0.3242, 0.6511], ["O", 0.7454, 0.9774, 0.7142], ["Y", 0.4622, 0.6447, 0.9313], ["O", 0.6531, 0.8423, 0.6487], ["O", 0.6729, 0.3195, 0.9659], ["O", 0.4935, 0.9942, 0.6484], ["O", 0.0397, 0.3559, 0.848], ["Y", 0.5284, 0.3632, 0.9399], ["O", 0.479, 0.1288, 0.7081], ["O", 0.7574, 0.0039, 0.8442], ["O", 0.3426, 0.1725, 0.962], ["O", 0.8332, 0.1723, 0.6503], ["Zr", 0.8492, 0.8871, 0.8105], ["O", 0.2064, 0.976, 0.9077], ["Zr", 0.4039, 0.0478, 0.7493], ["O", 0.3496, 0.3369, 0.7006], ["Y", 0.2385, 0.8331, 0.8096], ["Y", 0.1615, 0.1276, 0.9303], ["O", 0.6598, 0.3157, 0.6513], ["O", 0.153, 0.8128, 0.9617], ["O", 0.5513, 0.9776, 0.7599], ["Y", 0.5611, 0.8095, 0.863], ["O", 0.9055, 0.7281, 0.9006], ["O", 0.1527, 0.2855, 0.8963], ["O", 0.0579, 0.8957, 0.7988], ["Y", 0.2283, 0.1333, 0.8039], ["Y", 0.015, 0.3515, 0.6771], ["O", 0.511, 0.4878, 0.651], ["O", 0.9115, 0.489, 0.7779], ["O", 0.3861, 0.5976, 0.7537], ["O", 0.8366, 0.1779, 0.9618], ["O", 0.7312, 0.4114, 0.9129], ["Zr", 0.6924, 0.1983, 0.9306], ["O", 0.3927, 0.7636, 0.8977], ["O", 0.6484, 0.7387, 0.8995], ["O", 0.8385, 0.6807, 0.6513], ["Y", 0.1861, 0.5936, 0.8656], ["O", 0.9988, 0.9983, 0.9631], ["O", 0.0897, 0.5482, 0.9079], ["Y", 0.8278, 0.8441, 0.9319], ["O", 0.9614, 0.0125, 0.8982], ["O", 0.2405, 0.8423, 0.7549], ["Y", 0.047, 0.8767, 0.747], ["O", 0.137, 0.7579, 0.852], ["O", 0.0227, 0.0661, 0.8351], ["Y", 0.9654, 0.6218, 0.9339], ["O", 0.9817, 0.0022, 0.6486], ["O", 0.8448, 0.2068, 0.9023], ["O", 0.61, 0.798, 0.8024], ["O", 0.3889, 0.5802, 0.8515], ["O", 0.5003, 0.5125, 0.9651], ["O", 0.5215, 0.0199, 0.9611], ["Y", 0.0389, 0.3548, 0.9323], ["O", 0.3249, 0.6586, 0.6495], ["O", 0.1757, 0.3213, 0.9627], ["O", 0.2403, 0.1106, 0.7519]]}, "definitions": "The barrier for holes is the channel's valence edge less the insulator's, and that for electrons is the insulator's conduction edge less the channel's. By our own rule, the glass's valence edge passes over one filled level for every 20 anions, which in oxides usually puts it 0.2 to 0.7 eV under the highest, and with nitrogen can put it further. Its conduction edge passes over up to as many empty levels that are spread over fewer than ten atoms.", "notes_on_the_results": {"caveats": ["Half or more of this design's stacks partly crystallised, so its mean barriers aren't those of a wholly amorphous insulator."]}, "run_times": ["r²SCAN and HSE06 on the channel's crystal (8 atoms): 8 s on 16 vCPUs (Intel Xeon).", "melt, quench and vibrations of the glass with PET-MAD, 6 runs (104 atoms): 812 to 2,100 s each on 4 vCPUs (AMD EPYC, Intel Xeon).", "r²SCAN relaxation of the glass in the DFT code, 6 runs (104 atoms): 89 to 534 s each on 16 vCPUs (AMD EPYC).", "levels of the glass in the DFT code, once with HSE06 and twice with dielectric-dependent PBE0, 6 runs (104 atoms): 220 to 393 s each on 16 vCPUs (AMD EPYC).", "melt and quench of the insulator on the channel with PET-MAD, 10 runs (271 atoms): 787 to 5,941 s each on 16 vCPUs (AMD EPYC, Intel Xeon).", "r²SCAN relaxation of the stack in the DFT code, 10 runs (367 atoms): 215 to 687 s each on 16 vCPUs (AMD EPYC, Intel Xeon)."]}